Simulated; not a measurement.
{"formula": "GdRhBr6", "space_group": "C2", "property": "one free layer's structure and bands, and the energy to peel it off the crystal", "method": {"name": "r²SCAN+rVV10, with HSE06 for the gap that is marked so", "program": "dft", "known_error": "Layers with moments or a Hubbard U are all but untested against measurement, and in our tests of r²SCAN+rVV10 on others its exfoliation energies lay within the wide scatter of measurements for three crystals and 35% under the one measurement for a fourth, the gaps of 11 monolayers were on average a fifth narrower than tunnelling spectra give on a substrate (which itself narrows them), and the ionisation energies of three dichalcogenides were within 0.15 eV of the usual values on a substrate, so that with the narrow gaps their affinities came out 0.4 to 0.6 eV too large, while wide-gap BN's ionisation energy was 1.5 eV too small. Those tests were all without HSE06."}, "notes": ["The layer's values leave out spin–orbit coupling.", "The free layer keeps the order of spins that it has within the crystal, and no other was tried.", "The shortest contact between the crystal's layers is Br–Br.", "The layer was relaxed with about 14 Å of vacuum between its images, keeping its symmetry, and wasn't tested for distortions or unstable vibrations. Its cell is converged to about 0.3% by its stress, with any steps made between relaxations in fixed cells.", "The space group and the ground state are the bulk crystal's, as are the sizes of the errors in the later notes, though their warnings about the method hold for the layer too.", "The remaining notes are on the crystal's structure and ground state.", "The gap of a halide in r²SCAN+rVV10 is typically 25 to 35% too narrow, by our tests.", "r²SCAN+rVV10 can choose the wrong magnetic order, or give one to a crystal that really has none."], "caution": "Some of these results are doubtful; see the notes after them.", "values": {"exfoliation_energy_meV_per_Å2": 12.6, "exfoliation_energy_meV_per_atom": 61, "layer_band_gap_eV": 2.13, "layer_gap_is_direct": null, "layer_least_direct_gap_within_one_spin_eV": 2.15, "layer_least_direct_gap_at": "a point 0.6 of the way from Γ to K", "layer_band_gap_hse06_eV": 3.28, "layer_ionisation_energy_eV": 6.98, "layer_electron_affinity_eV": 4.85, "layer_magnetic_order": "ferromagnetic", "layer_net_moment_μB_per_formula_unit": 7.0, "layer_thickness_between_outermost_nuclei_Å": 3.03, "layer_strain_when_freed_percent": {"least": 0.0, "greatest": 0.4}, "layer_spacing_in_the_crystal_Å": 6.23, "shortest_contact_between_layers_Å": 3.75}, "structure": {"free_layer": {"layer_group_in_its_standard_setting": "p312", "cell": {"a": 6.66, "b": 6.66, "gamma": 120.0}, "columns": ["element", "x", "y", "height_Å", "moment_within_its_sphere_μB"], "atoms": [["Gd", 0.0, 0.0, 0.0, 6.96], ["Rh", 0.3333, 0.6667, 0.0, 0.01], ["Br", 0.0296, 0.6596, -1.517, -0.01], ["Br", 0.3404, 0.37, -1.517, -0.01], ["Br", 0.63, 0.9704, -1.517, -0.01], ["Br", 0.0296, 0.37, 1.517, -0.01], ["Br", 0.3404, 0.9704, 1.517, -0.01], ["Br", 0.63, 0.6596, 1.517, -0.01]], "relaxed_in": "r²SCAN+rVV10"}, "bulk_crystal": {"cell": {"a": 6.66, "b": 11.496, "c": 6.605, "beta": 109.35}, "sites": [["Gd", "2a", 0, 0, 0], ["Rh", "2a", 0, 0.6677, 0], ["Br", "4c", 0.2246, 0.6727, 0.7618], ["Br", "4c", 0.2355, 0.8157, 0.2471], ["Br", "4c", 0.223, 0.5144, 0.2435]], "relaxed_in": "r²SCAN+rVV10", "starting_structure": "a calculated one from the Open Quantum Materials Database"}}, "ground_state": {"method": "r²SCAN+rVV10", "program": "dft", "energy_above_hull_meV_per_atom": 48, "magnetic_order": "ferromagnetic", "kind_of_order_is_decided_in_this_method": false}, "notes_on_the_results": {"notes": ["The layer's gap comes out indirect, with its valence top at M and its conduction bottom at a point 0.6 of the way from Γ to K, but by under 0.1 eV, too little for the method to settle.", "In HSE06, by the DFT code, at the same positions and without spin–orbit coupling, the layer's gap is 3.28 eV. The crystal's gap in HSE06 is 2.77 eV.", "The remaining notes are on the crystal's structure and ground state.", "The magnetic order is undecided, since the lowest states are too close to rank with confidence."]}, "run_times": {"this_property": ["r²SCAN+rVV10 single point, 6 runs (8 atoms, spin-polarised): from 24 s (16 k-points, cell with vacuum) to 51 s (80 k-points) on 4 vCPUs (Intel Xeon), summing to 3.8 min.", "r²SCAN+rVV10 single point, 4 runs (8 atoms, 80 k-points, spin-polarised): 10 to 28 s each on 16 vCPUs (Intel Xeon), summing to 63 s.", "r²SCAN+rVV10 relaxation in a fixed cell, 4 runs (8 atoms, 16 k-points, spin-polarised, cell with vacuum, 4 steps): 11 to 21 s each on 16 vCPUs (Intel Xeon), summing to 61 s.", "r²SCAN+rVV10 single point with band energies, 3 runs (8 atoms, 16 k-points, spin-polarised, cell with vacuum): from 21 s (bands at 18 k-points) to 37 s (bands at 56 k-points) on 16 vCPUs (Intel Xeon), summing to 87 s.", "HSE06 single point with band energies, 2 runs (8 atoms, bands at 4 k-points, spin-polarised): 80 s (36 k-points) and 86 s (12 k-points, cell with vacuum) on 16 vCPUs (Intel Xeon).", "Together these used 1.9 vCPU-hours."]}}